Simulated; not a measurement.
{"material": "amorphous Al₄₂Hf₃₆Y₂₂ oxide", "nominal_atomic_percent": {"Al": 15.67, "Hf": 13.43, "O": 62.69, "Y": 8.21}, "how_its_cells_were_made": "The learned potential PET-MAD-S 1.6 cooled 6 melts of about 100 atoms (starting temperature 3900 to 4400 K) at 85 to 97 K/ps, with its pressure corrected to DFT's, to 45% of their starting temperature, and then to 300 K in a few ps. VASP, in r²SCAN+rVV10 without spin, then relaxed each glass's atoms and volume at 0 K. Springs kept the hot anions from pairing. So fast a quench leaves more disorder than a real glass has, and the composition may really crystallise or unmix.", "cell": "Number 1 of 6. One cell's values scatter about the glass's.", "atoms_in_the_cell": {"Al": 16, "Hf": 14, "O": 64, "Y": 8}, "structure": {"method": "A learned potential's quench, last relaxed in r²SCAN+rVV10 by our DFT code.", "cubic_cell_side_angstrom": 10.617, "positions_angstrom": {"Al": [[4.75, 4.17, 3.06], [2.6, 1.53, 6.74], [7.47, 1.05, 0.56], [10.43, 8.07, 8.44], [10.41, 5.13, 5.86], [4.88, 1.03, 8.58], [4.23, 1.61, 4.2], [5.91, 0.5, 6.13], [4.75, 9.24, 9.7], [4.28, 9.19, 4.0], [5.21, 3.42, 10.29], [9.17, 9.27, 5.06], [2.45, 7.71, 1.23], [7.91, 6.85, 7.03], [9.57, 9.34, 0.35], [7.09, 7.21, 3.72]], "Hf": [[5.42, 6.26, 9.7], [7.21, 4.53, 5.01], [10.59, 2.02, 1.32], [9.98, 5.89, 10.12], [0.51, 3.41, 8.47], [4.06, 1.14, 1.15], [9.83, 6.68, 2.71], [7.75, 3.04, 8.26], [1.35, 9.59, 6.16], [1.55, 0.11, 9.86], [6.51, 8.85, 1.46], [9.97, 1.6, 5.49], [1.72, 3.11, 3.82], [7.53, 1.63, 3.43]], "O": [[3.66, 0.16, 3.4], [3.99, 8.01, 8.61], [8.51, 2.87, 4.75], [9.51, 5.19, 1.32], [8.03, 1.53, 9.55], [3.05, 8.31, 2.83], [8.2, 5.6, 3.56], [5.7, 8.36, 3.32], [0.46, 1.85, 9.92], [2.03, 1.04, 1.18], [6.61, 3.92, 6.83], [10.24, 9.63, 9.3], [6.69, 6.7, 5.4], [0.24, 6.16, 4.5], [5.53, 2.62, 8.71], [6.64, 4.58, 9.97], [0.94, 7.94, 7.14], [10.32, 10.58, 1.29], [5.99, 8.06, 10.3], [8.33, 8.54, 6.54], [7.3, 1.14, 6.98], [9.66, 2.49, 7.32], [5.41, 9.59, 5.5], [10.0, 10.37, 6.49], [6.36, 6.67, 7.97], [1.1, 4.73, 9.94], [2.97, 4.8, 3.29], [3.26, 2.63, 5.25], [1.86, 9.19, 0.52], [5.88, 1.46, 4.65], [3.96, 2.55, 2.76], [8.55, 2.21, 1.59], [3.05, 8.7, 5.33], [8.74, 5.42, 6.3], [1.45, 0.99, 5.48], [1.22, 6.71, 2.06], [4.35, 1.08, 6.89], [1.92, 0.12, 7.82], [3.43, 6.67, 0.23], [5.17, 4.64, 4.72], [0.42, 1.55, 3.32], [3.58, 2.83, 0.06], [8.68, 0.3, 4.43], [4.78, 9.79, 0.87], [0.68, 5.14, 7.36], [9.22, 4.21, 9.19], [0.34, 9.1, 4.42], [0.77, 7.23, 9.63], [2.33, 2.92, 7.74], [9.55, 7.72, 0.91], [8.61, 8.18, 3.69], [5.9, 1.95, 0.58], [5.02, 4.65, 1.31], [0.41, 3.58, 5.17], [6.99, 6.88, 1.86], [5.85, 10.17, 8.6], [9.0, 7.06, 8.6], [6.56, 3.47, 3.11], [3.67, 0.32, 9.69], [7.91, 9.88, 0.1], [6.91, 0.19, 2.16], [3.41, 6.1, 6.35], [1.04, 3.58, 1.97], [4.09, 4.97, 8.92]], "Y": [[2.66, 4.66, 0.91], [4.38, 4.07, 6.81], [2.32, 6.71, 4.29], [8.16, 10.26, 8.25], [4.94, 7.73, 6.6], [2.35, 6.36, 8.4], [1.42, 10.09, 2.71], [7.4, 4.68, 1.53]]}}, "density": {"method": "The volume that VASP's r²SCAN+rVV10 gave after the learned potential's quench.", "known_error": "It was 4% from the measured density (root mean square) in 45 oxide glasses and dense films.", "g_per_cm3": 6.47}, "thermal_conductivity": {"method": "Calculated by the harmonic theory of Allen and Feldman, in r²SCAN+rVV10 without spin, by our plane-wave PAW DFT code. That relaxed the cell's atoms again at its volume, to 0.003 eV/Å, and found its force constants by perturbation theory, at 500 eV and Γ. They were interpolated to 4×4×4 wavevectors, with the long-ranged forces of the Born charges. A mode's diffusivity sums its couplings to the others by the heat flux, and we gave that sum's delta function a Gaussian's standard deviation of 1.2 meV, which is four spacings of the lower half of the modes. The modes have Bose–Einstein statistics, and the structure is frozen at every temperature. Anharmonicity, the long free paths of sound waves, any electrons' heat and a film's interfaces are left out.", "known_error": "It usually reads low, and it failed its check on films. For about 55 bulk oxide glasses at room temperature, it gave a median 0.8 of the measured value, and 0.65 to 1.1 for eight in ten. About a quarter of those were measured as diffusivities, which we multiplied by our own heat capacities. For 19 oxide and nitride films the median was 0.8 too, but that range was 0.5 to 1.6, and it predicted the changes between one laboratory's films no better than assuming none. In–Zn and In–Ga–Zn oxides read 0.45 to 0.75, and no oxide of Hf or Zr could be checked. Other temperatures are nearly unchecked, and the cold values can be much lower still, as Si₃N₄'s was at 100 K.", "at_300_k_w_per_m_k": 0.893, "along_x_y_and_z_at_300_k_w_per_m_k": [0.855, 0.909, 0.914], "by_temperature_w_per_m_k": {"100 K": 0.396, "150 K": 0.576, "200 K": 0.715, "250 K": 0.818, "300 K": 0.893, "400 K": 0.988, "500 K": 1.04, "600 K": 1.07}}, "dielectric_response": {"method": "Perturbation theory in r²SCAN+rVV10 by our DFT code, on a shifted 2×2×2 mesh, with the ions' part from the harmonic modes at Γ. One soft mode can dominate that part in a cell.", "known_error": "These weren't themselves checked against measurements. In 356 oxide cells both constants were a median 2% above those of a method in VASP, whose static constant erred by about 25% against measured oxides. That one was 1.6 to 1.8 times too high for five of nine films with much La or Zr, and only 0.4 to 0.6 of the four highest measured constants, those of Nb₂O₅, SrTa₂O₆, LaLuO₃ and a bismuth borate.", "electronic_dielectric_constant": 3.78, "static_dielectric_constant": 15.8, "mean_born_charges_e": {"Al": 2.89, "Hf": 4.84, "O": -2.25, "Y": 3.77}}, "run_times": ["r²SCAN+rVV10 relaxation, perturbation theory with a field and Allen–Feldman sums in our DFT code (102 atoms): 593 s on 16 vCPUs (AMD EPYC)."]}